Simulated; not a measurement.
{"formula": "NaSnP", "space_group": "P6_3mc", "property": "piezoelectric response", "method": {"name": "r²SCAN+rVV10, from the Berry phases and stresses of strained cells, the Born charges and the vibrations at Γ, at 0 K, with the response to a field in r²SCAN", "program": "dft", "known_error": "In our tests of r²SCAN on three crystals like wurtzite, d₃₃ was 2 to 20% from the measured one, and a soft crystal's coefficients, or those whose electrons' and atoms' parts largely cancel, can be much further off."}, "notes": ["The coefficients are the independent ones of one domain, in Voigt's notation, with x along a and y in the plane of a and b. e is for a held strain, and d for a free crystal. Both change sign in the inverted crystal.", "The values leave out spin–orbit coupling."], "caution": "The crystal's structure or ground state is in some doubt; see the notes after the results.", "structure": {"cell": {"a": 3.887, "c": 11.529}, "sites": [["Na", "2b", "1/3", "2/3", 0], ["Sn", "2a", 0, 0, 0.2215], ["P", "2b", "1/3", "2/3", 0.3353]], "relaxed_in": "r²SCAN+rVV10", "starting_structure": "a calculated one from the Materials Project"}, "values": {"largest_longitudinal_e_C_per_m2": 0.34, "largest_longitudinal_d_pC_per_N": 7.7, "largest_shear_d_pC_per_N": 16.9, "size_of_hydrostatic_d_pC_per_N": 5.9, "largest_longitudinal_g_mV_m_per_N": 64.5, "largest_thickness_coupling_k2_percent": 1.7, "largest_shear_thickness_coupling_k2_percent": 3.3, "largest_clamped_film_e31f_C_per_m2": 0.22, "largest_harvesting_figure_GPa": 0.47, "e_C_per_m2": {"e15": -0.26, "e31": -0.26, "e33": -0.15}, "d_pC_per_N": {"d15": -16.9, "d31": -2.1, "d33": -1.6}, "elastic_constants_GPa": {"C11": 90.3, "C12": 21.1, "C13": 17.2, "C33": 46.5, "C44": 15.7}}, "ground_state": {"method": "r²SCAN+rVV10", "program": "dft", "energy_above_hull_meV_per_atom": 0, "magnetic_order": "none"}, "notes_on_the_results": {"notes": ["The longitudinal e is largest in size along any direction 50° from c, at −0.34 C/m². Of that, −0.53 comes from the electrons with the atoms held, and +0.19 from the atoms' shifts, to which the vibration at 272 cm⁻¹ (81% P and 18% Sn, by kinetic energy) gives +0.44.", "A plate's most nearly longitudinal thickness vibration has a coupling k² of up to 1.7%, with the plate's normal along any direction 38° from c. Along it, the static permittivity with the cell held is 12.1, and the stiffness against stretching is 54 GPa. A shear thickness vibration's k² is up to 3.3%, with the normal along any direction normal to c. Its motion is along (x, y, z) = (0.00, 0.00, 1.00) if the normal lies along x, with an e of 0.26 C/m² in size and a stiffness at zero field of 15.7 GPa. The static permittivity along that normal is 14.7.", "In a film that its substrate holds in the plane, the transverse coefficient e₃₁,f, which is the charge on its faces for a stretch in the plane, is up to 0.22 C/m² in size, with the film's normal along any direction 57° from c. With that normal, e₃₁,f is +0.22 C/m² for a stretch along (x, y, z) = (−0.55, 0.00, 0.84) if the normal lies between x and z, against −0.04 for one across that. Of the +0.22, +0.56 comes from the electrons with the atoms held, and −0.34 from the atoms' shifts, to which the vibration at 272 cm⁻¹ (81% P and 18% Sn, by kinetic energy) gives −0.60. The harvesting figure e₃₁,f²/ε is up to 0.47 GPa, with the normal along c, where e₃₁,f is 0.21 C/m² in size and the film's relative permittivity is 10.6.", "In size, the largest longitudinal d is 7.7 pC/N, along any direction 53° from c. The largest voltage coefficient g of a plate with electrodes on its faces, which is d over the free crystal's permittivity, both along its normal, is 64.5 mV m/N, along any direction 49° from c. The largest shear coefficient of any cut is 16.9 pC/N in size, with the field along any direction normal to c, and the shear in a plane that contains the field. The hydrostatic coefficient, which is the polarisation that an equal pressure on all sides gives, is 5.9 pC/N in size. For a field along the polar axis, in whichever sense gives the larger result, the least of the three principal strain coefficients is 1.6 pC/N, so the crystal swells in every direction.", "The remaining notes are on the crystal's structure and ground state.", "At its size, the gap in r²SCAN+rVV10 is typically 20 to 40% too narrow, by our tests, and can be under half the real one."]}, "run_times": {"this_property": ["r²SCAN+rVV10 finite-difference Γ-point phonons with their ground state (6 atoms, 147 k-points): 9 s on 16 vCPUs (AMD EPYC).", "r²SCAN DFPT permittivity and Born charges with their ground state (6 atoms, 147 k-points, 243-point k-mesh for the density and further k-points of its own for the field's response): 42 s on 4 vCPUs (AMD EPYC).", "r²SCAN+rVV10 single point with Berry-phase polarisation, 5 runs (6 atoms, 243 k-points): 10 to 22 s each on 4 vCPUs (Intel Xeon), summing to 72 s.", "Together these used 10 vCPU-minutes."]}}